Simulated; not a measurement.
{"formula": "MnPd4Pt", "space_group": "P2/m", "property": "magnetic moments under pressure", "method": {"name": "r²SCAN, from cells of slightly less and more volume with the shape and atoms relaxed, at 0 K", "program": "dft", "known_error": "In our tests of r²SCAN on three strongly magnetic metals, the net moment's fall with pressure was within 12% of the measured one in two of them, but three times too small in YFe₂, and in 29 crystals whose d ln m/d ln V was 1 or more, another meta-GGA found no magnetic order in half, and typically differed by a factor of two in the rest."}, "notes": ["The values leave out spin–orbit coupling.", "The remaining notes are on the crystal's structure and ground state.", "r²SCAN can give a metal moments that are too large, or that the real one lacks, and can choose the wrong order."], "values": {"log_moment_slope_with_log_volume": 0.34, "hydrostatic_bulk_modulus_GPa": 181}, "structure": {"cell": {"a": 4.766, "b": 2.792, "c": 6.724, "beta": 90.09}, "sites": [["Mn", "1a", 0, 0, 0], ["Pd", "2m", 0.3321, 0, 0.671], ["Pd", "2n", 0.1651, 0.5, 0.3304], ["Pt", "1e", 0.5, 0.5, 0]], "relaxed_in": "r²SCAN", "starting_structure": "a calculated one from the Alexandria database"}, "ground_state": {"method": "r²SCAN", "program": "dft", "energy_above_hull_meV_per_atom": 28, "magnetic_order": "antiferromagnetic"}, "notes_on_the_results": {"notes": ["With 2% less and more volume (steps of 0.02 in ln V), and the shape and atoms relaxed, in the same magnetic order, the pressure changes by +3.82 and −3.43 GPa, which is a bulk modulus of 181 GPa. Each 1% of volume changes a by 0.33%, b by 0.36% and c by 0.31%, and the angles too.", "The integral of the spin density's size, which is 0.77 μB per atom, changes by −0.70% when squeezed and by +0.67% when stretched, so d ln m/d ln V is 0.34.", "The remaining notes are on the crystal's structure and ground state.", "The crystal lies 28 meV per atom above another structure of this formula, one built by analogy with a form of MgPd₄Pt, in space group Cmmm."]}, "run_times": {"this_property": ["r²SCAN relaxation in a fixed cell, 9 runs (12 atoms, 480 k-points, spin-polarised): from 65 s (1 step) to 2.2 min (3 steps) on 16 vCPUs (Intel Xeon), summing to 15 min."]}}